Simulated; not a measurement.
{"formula": "Y(OH)3", "space_group": "P6_3/m", "property": "point defect", "of": {"defect": "N on O's site"}, "method": {"name": "r²SCAN supercell at one k-point, searched from several starting structures in PBEsol, corrected for its size, and set against HSE06's band edges", "program": "VASP 6.6.1, with our DFT code for the band edges and the permittivity, and pydefect 0.10.1 for the correction", "known_error": "Twenty-four acceptors' levels were 0.26 eV from measured ones on average, and mostly too deep; formation energies were 0.5 eV off for Schottky and Frenkel pairs, nearly all in halides, and a like calculation of neutral oxygen vacancies was 0.8 eV off."}, "notes": ["Charges from +3 to −1 were calculated, in a supercell of 84 atoms whose images lie 9.5 Å apart. There, at one mean-value k-point, away from Γ, VASP relaxed 16 defect structures with PBEsol, and then, with r²SCAN, the best at each charge that the defect held. A relaxation stops, often at its first step in the second functional, once it is predicted to gain under 4 meV more in the first or 8 meV in the second, and that gain is counted. One that runs out of steps may have up to 50 meV left. The size correction (after Kumagai and Oba) uses a static permittivity of 7 to 43 by axis.", "The remaining notes are on the crystal's structure and ground state.", "The gap in r²SCAN is typically 20 to 30% too narrow, by our tests."], "caution": "Some of these results are doubtful; see the notes after them.", "values": {"stable_charges": null, "transition_levels": null, "formation_energy_with_fermi_level_at_valence_band_top_eV": null, "formation_energy_with_fermi_level_in_mid_gap_eV": null}, "structure": {"cell": {"a": 6.28, "c": 3.532}, "sites": [["Y", "2c", "1/3", "2/3", 0.25], ["O", "6h", 0.396, 0.0846, 0.25], ["H", "6h", 0.2767, 0.1381, 0.25]], "relaxed_in": "r²SCAN", "starting_structure": "a measured one from the Crystallography Open Database"}, "ground_state": {"method": "r²SCAN", "program": "our DFT code", "energy_above_hull_meV_per_atom": 0, "magnetic_order": "none"}, "notes_on_the_results": {"notes": ["The band edges are HSE06's, by our DFT code, 5.6 eV apart. Aligned by the mean electrostatic potential, HSE06's valence-band top lies 0.82 eV below r²SCAN's, and its conduction-band bottom 0.39 eV above r²SCAN's, whose gap is 4.35 eV with the supercell's settings. Unless it is said below, a deep level stays put while those edges move, so its depth changes by that edge's shift.", "The defect's levels aren't settled, since at a charge of +3 a run didn't finish or didn't settle.", "The study goes on without counting those runs of the defect, so none of the numbers below is settled. The perfect crystal itself may gain by the distortion that one of the defect's states sets off. As the Fermi level rises through the gap, the defect's charge goes from +3 to +2, then +1, then 0, then −1. (+3/+2) lies 1.34 eV above the valence-band top and 4.22 eV below the conduction-band bottom. (+2/+1) lies 1.77 eV above the valence-band top and 3.78 eV below the conduction-band bottom. (+1/0) lies 2.27 eV above the valence-band top and 3.28 eV below the conduction-band bottom. (0/−1) lies 2.52 eV above the valence-band top and 3.04 eV below the conduction-band bottom.", "At a charge of −1, it has 1 H at 1.02 Å, where O had 1 H at 0.96 Å. At a charge of 0, with one unpaired electron and 77% of the atoms' spin on one N, it has 1 H at 1.03 Å, where O had 1 H at 0.96 Å, and lies 0.3 Å off the site. At a charge of +1, it has 1 H at 1.02 Å, where O had 1 H at 0.96 Å, and lies 0.4 Å off the site, and one O atom has moved 1.1 Å towards the defect's site. At a charge of +2, with one unpaired electron and 88% of the atoms' spin on one N and one O, it has 1 H at 1.03 Å, where O had 1 H at 0.96 Å, and lies 0.6 Å off the site, and one O atom has moved 1.2 Å towards the defect's site. At a charge of +3, it has 1 H at 1.03 Å, where O had 1 H at 0.96 Å, and lies 1.0 Å off the site, and one H atom has moved 1.3 Å off its site.", "Formation energy, not settled: 3.89 eV with the Fermi level in mid-gap (−1.24 eV at the valence-band top and 1.11 eV at the conduction-band bottom), under the conditions of growth that favour the defect most, with chemical potentials, counted from the elements at 0 K, of −1.03 eV for N and −1.85 eV for O, in equilibrium with H₂ gas at 1000 K and 1 bar, N₂ gas at 1000 K and 1 bar and solid YO(OH) from the Materials Project. Where the energy is below zero, the defect would form until it had moved the Fermi level.", "At a charge of 0 the defect can capture an electron from the conduction-band bottom, which frees 3.04 eV. Its luminescence isn't settled, since its levels aren't, so these numbers are only for information. The atoms then move, by 2.7 amu^½ Å in mass-weighted distance, and give 1.32 eV to phonons, so the emission peaks at 1.71 eV. Of that relaxation, 0.49 eV is the correction for the cell's size, mostly for the ions' polarisation beyond it. The motion and its forces are only those within the cell. By the forces that set off that motion, the phonons' mean energy is 87 meV, and so the Huang–Rhys factor is 15. That makes the band 0.80 eV wide at half its height in the cold, and 0.83 eV at 300 K. The two states' parabolas cross 0.56 eV up, which is the classical barrier to capture without light. Any error in HSE06's gap passes into these energies.", "At a charge of +3 at least one starting structure didn't settle, or rearranged the whole cell, and is left out.", "No charge more positive than +3 was calculated, though it may reach one, so a level may be missing, and the formation energy too high. Only the nearest neighbours are listed, so longer bonds may be left out.", "The remaining notes are on the crystal's structure and ground state.", "Learned potentials relaxed some other structures of this formula and put them higher, and DFT didn't calculate them, so one may still be lower."]}, "run_times": {"this_property": ["Our DFT code, r²SCAN single point (14 atoms, 112 k-points): 4 s on 4 vCPUs (Intel Xeon).", "Our DFT code, HSE06 single point (14 atoms, 54 k-points): 5 s on 16 vCPUs (Intel Xeon).", "Our DFT code, r²SCAN single point with band energies (14 atoms, 200 k-points, bands at 4 k-points): 6 s on 4 vCPUs (Intel Xeon).", "Our DFT code, r²SCAN DFPT Γ-point phonons, permittivity and Born charges with their ground state (14 atoms, 112 k-points, further k-points of its own for the field's response): 14 s on 16 vCPUs (AMD EPYC).", "pydefect, finite-size charge corrections, 28 runs: 2 to 3 s each on 4 vCPUs (AMD EPYC), summing to 73 s.", "Its runs, timed or not, include those on the perfect crystal, and any on an element, but not those behind its hull of competing phases."]}}